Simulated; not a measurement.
{"formula": "Rh2VSn", "space_group": "I4/mmm", "property": "formation and cohesive energy", "units": {"formation energy": "eV per atom", "cohesive energy": "eV per atom"}, "notes": ["The measured volume is a single paper's, mostly at room temperature, and other papers' can differ from it by 1 or 2%.", "These energies are for 0 K, without zero-point motion, and without spin–orbit coupling unless their method names it.", "The starting structure is a measured one from the Crystallography Open Database, with 4 atoms in the primitive cell.", "Each ground state has the lowest of a few collinear magnetic orders, which needn't be the real crystal's.", "A method without structure_from relaxed the crystal itself. Its time sums all of its runs on this crystal, with any search of magnetic orders. A method with structure_from starts from that ground state, whose runs its time leaves out, and so does one with relaxed_again_from, which then relaxes the crystal by its own method. Runs on elements and free atoms, which many crystals share, are mostly left out too. Machines differ, so like runs' times can differ severalfold. K-points are counted before symmetry."], "notes_on_several_methods": [{"methods": ["r²SCAN", "r²SCAN+D3", "r²SCAN+D4", "r²SCAN, corrected for spin–orbit coupling"], "note": "r²SCAN puts grey tin, the reference for Sn, too far below white tin, so a metal's formation energy can be about 0.1 eV too high for each Sn atom."}], "calculated": {"learned potentials": [{"method": "MACE-MPA-0 (a learned potential that was trained on PBE), at its own relaxed structure and not DFT's", "program": "UPET 0.3.1; MACE 0.3.16; ASE 3.30", "values": {"formation energy": -0.429}, "vCPU_hours": 0.62, "longest_run": "The learned potentials MACE-MPA-0, PET-MAD, PET-OMat and PET-OMATPES, relaxation in each (32 atoms): 60 s on 4 vCPUs (AMD EPYC)", "time_is_shared_with": ["PET-OMATPES", "PET-OMat"]}, {"method": "PET-OMat (a learned potential that was trained on PBE), at its own relaxed structure and not DFT's", "program": "UPET 0.3.1; MACE 0.3.16; ASE 3.30", "values": {"formation energy": -0.396}, "vCPU_hours": 0.62, "longest_run": "The learned potentials MACE-MPA-0, PET-MAD, PET-OMat and PET-OMATPES, relaxation in each (32 atoms): 60 s on 4 vCPUs (AMD EPYC)", "time_is_shared_with": ["PET-OMATPES", "MACE-MPA-0"]}, {"method": "PET-OMATPES (a learned potential that was trained on r²SCAN), at its own relaxed structure and not DFT's", "program": "UPET 0.3.1; MACE 0.3.16; ASE 3.30", "values": {"formation energy": -0.475}, "vCPU_hours": 0.62, "longest_run": "The learned potentials MACE-MPA-0, PET-MAD, PET-OMat and PET-OMATPES, relaxation in each (32 atoms): 60 s on 4 vCPUs (AMD EPYC)", "time_is_shared_with": ["PET-OMat", "MACE-MPA-0"]}], "the local density approximation": [{"method": "LDA", "program": "our DFT code", "notes": ["Its PAW files were made for PBE, and in tests two programs' LDA formation energies typically differed by 0.01 eV per atom, and by 0.02 in oxides."], "values": {"formation energy": -0.409}, "volume_above_measured_percent": -4.0, "magnetic_order": "ferromagnetic", "vCPU_hours": 0.76, "longest_run": "Our DFT code, LDA relaxation (8 atoms, 2,304 k-points, spin-polarised, 4 steps): 48 s on 16 vCPUs (Intel Xeon)"}], "GGAs": [{"method": "AM05", "program": "VASP 6.6.1", "values": {"formation energy": -0.429}, "volume_above_measured_percent": -2.1, "magnetic_order": "ferromagnetic"}, {"method": "BLYP", "program": "our DFT code", "values": {"formation energy": -0.283}, "volume_above_measured_percent": 7.7, "magnetic_order": "antiferromagnetic", "vCPU_hours": 3.1, "longest_run": "Our DFT code, BLYP relaxation (16 atoms, 1,024 k-points, spin-polarised, 4 steps): 4.2 min on 16 vCPUs (Intel Xeon)"}, {"method": "PBE", "program": "VASP 6.6.1", "values": {"formation energy": -0.402}, "volume_above_measured_percent": 2.4, "magnetic_order": "ferromagnetic, undecided"}, {"method": "PBE", "program": "our DFT code", "values": {"formation energy": -0.402}, "volume_above_measured_percent": 2.4, "magnetic_order": "ferromagnetic, undecided", "vCPU_hours": 0.29, "longest_run": "Our DFT code, PBE single point (16 atoms, 180 k-points, spin-polarised, light settings): 34 s on 4 vCPUs (AMD EPYC)"}, {"method": "PBEsol", "program": "our DFT code", "values": {"formation energy": -0.425}, "volume_above_measured_percent": -1.6, "magnetic_order": "ferromagnetic", "vCPU_hours": 1.3, "longest_run": "Our DFT code, PBEsol relaxation (16 atoms, 864 k-points, spin-polarised, 5 steps): 2.0 min on 16 vCPUs (Intel Xeon)"}, {"method": "PBEsol", "program": "VASP 6.6.1", "values": {"formation energy": -0.424}, "volume_above_measured_percent": -1.6, "magnetic_order": "ferromagnetic"}, {"method": "revPBE", "program": "our DFT code", "values": {"formation energy": -0.399}, "volume_above_measured_percent": 4.1, "magnetic_order": "antiferromagnetic", "vCPU_hours": 1.1, "longest_run": "Our DFT code, revPBE single point (16 atoms, 864 k-points, spin-polarised): 67 s on 16 vCPUs (Intel Xeon)"}, {"method": "RPBE", "program": "our DFT code", "values": {"formation energy": -0.397}, "volume_above_measured_percent": 4.7, "magnetic_order": "antiferromagnetic", "vCPU_hours": 1.0, "longest_run": "Our DFT code, RPBE single point (16 atoms, 256 k-points, spin-polarised, light settings): 51 s on 16 vCPUs (Intel Xeon)"}], "GGAs with dispersion forces": [{"method": "BEEF-vdW", "program": "VASP 6.6.1", "values": {"formation energy": -0.407}, "volume_above_measured_percent": 3.9, "magnetic_order": "antiferromagnetic"}, {"method": "optB86b-vdW", "program": "VASP 6.6.1", "values": {"formation energy": -0.408}, "volume_above_measured_percent": 0.2, "magnetic_order": "ferromagnetic, undecided"}, {"method": "optB88-vdW", "program": "VASP 6.6.1", "values": {"formation energy": -0.381}, "volume_above_measured_percent": 2.2, "magnetic_order": "ferromagnetic, undecided"}, {"method": "PBE+D3", "program": "our DFT code", "values": {"formation energy": -0.439}, "volume_above_measured_percent": -1.1, "magnetic_order": "ferromagnetic", "vCPU_hours": 0.94, "longest_run": "Our DFT code, PBE+D3 relaxation (16 atoms, 864 k-points, spin-polarised, 4 steps): 58 s on 16 vCPUs (AMD EPYC)"}, {"method": "rev-vdW-DF2", "program": "VASP 6.6.1", "values": {"formation energy": -0.401}, "volume_above_measured_percent": 0.5, "magnetic_order": "ferromagnetic, undecided"}, {"method": "revPBE+D3", "program": "our DFT code", "values": {"formation energy": -0.461}, "volume_above_measured_percent": -2.6, "magnetic_order": "ferromagnetic, undecided", "vCPU_hours": 0.9, "longest_run": "Our DFT code, revPBE+D3 relaxation (16 atoms, 864 k-points, spin-polarised, 4 steps): 38 s on 16 vCPUs (AMD EPYC)"}, {"method": "rVV10", "program": "VASP 6.6.1", "values": {"formation energy": -0.354}, "volume_above_measured_percent": 4.6, "magnetic_order": "ferromagnetic, undecided"}, {"method": "vdW-DF-cx", "program": "VASP 6.6.1", "values": {"formation energy": -0.42}, "volume_above_measured_percent": -1.1, "magnetic_order": "ferromagnetic, undecided"}, {"method": "vdW-DF2", "program": "VASP 6.6.1", "values": {"formation energy": -0.248}, "volume_above_measured_percent": 10.9, "magnetic_order": "ferromagnetic, undecided"}, {"method": "vdW-DF3-opt2", "program": "VASP 6.6.1", "values": {"formation energy": -0.399}, "volume_above_measured_percent": 0.2, "magnetic_order": "ferromagnetic, undecided"}, {"method": "BEEF-vdW, with its ensemble's spread", "program": "VASP 6.6.1", "relaxed_again_from": "r²SCAN", "magnetic_order_of_its_ground_state": "antiferromagnetic", "uncertainty_of_the_calculation": {"formation energy": 0.12}, "values": {"formation energy": -0.404}}], "meta-GGAs": [{"method": "r²SCAN", "program": "our DFT code", "values": {"formation energy": -0.489, "cohesive energy": 5.19}, "volume_above_measured_percent": 1.3, "magnetic_order": "antiferromagnetic", "vCPU_hours": 1.6, "longest_run": "Our DFT code, r²SCAN relaxation (8 atoms, 1,728 k-points, spin-polarised, 4 steps): 57 s on 16 vCPUs (Intel Xeon)"}, {"method": "r²SCAN", "program": "VASP 6.6.1", "values": {"formation energy": -0.489, "cohesive energy": 5.16}, "volume_above_measured_percent": 1.6, "magnetic_order": "antiferromagnetic"}, {"method": "r²SCAN+D3", "program": "our DFT code", "values": {"formation energy": -0.509}, "volume_above_measured_percent": -0.3, "magnetic_order": "antiferromagnetic, undecided", "vCPU_hours": 1.2, "longest_run": "Our DFT code, r²SCAN+D3 relaxation (16 atoms, 864 k-points, spin-polarised, 6 steps): 67 s on 16 vCPUs (AMD EPYC)"}, {"method": "r²SCAN+D4", "program": "our DFT code", "values": {"formation energy": -0.502}, "volume_above_measured_percent": 0.3, "magnetic_order": "antiferromagnetic", "vCPU_hours": 1.5, "longest_run": "Our DFT code, r²SCAN+D4 single point (16 atoms, 256 k-points, spin-polarised, light settings): 56 s on 16 vCPUs (Intel Xeon)"}, {"method": "r²SCAN+rVV10", "program": "our DFT code", "values": {"formation energy": -0.507, "cohesive energy": 5.52}, "volume_above_measured_percent": 0.2, "magnetic_order": "antiferromagnetic, undecided", "vCPU_hours": 1.9, "longest_run": "Our DFT code, r²SCAN+rVV10 single point (16 atoms, 864 k-points, spin-polarised): 83 s on 16 vCPUs (Intel Xeon)"}, {"method": "SCAN", "program": "VASP 6.6.1", "values": {"formation energy": -0.508}, "volume_above_measured_percent": 0.0, "magnetic_order": "antiferromagnetic, undecided", "notes_on_the_results": {"notes": ["Its formation energy is from fcc Rh (space group Fm-3m), bcc V (space group Im-3m, ferromagnetic in SCAN, unlike the real metal) and grey Sn (space group Fd-3m)."]}}, {"method": "r²SCAN+rVV10, corrected for spin–orbit coupling", "program": "our DFT code", "structure_from": "r²SCAN+rVV10", "spin_orbit_shift_from": {"formation energy": "r²SCAN+rVV10+SOC in our DFT code", "cohesive energy": "r²SCAN+rVV10+SOC in our DFT code"}, "values": {"formation energy": -0.503}, "vCPU_hours": 0.63, "longest_run": "Our DFT code, r²SCAN+rVV10+SOC single point with density of states (16 atoms, 75 k-points, 600-point k-mesh for the density of states): 2.4 min on 16 vCPUs (AMD EPYC)"}, {"method": "r²SCAN, corrected for spin–orbit coupling", "program": "our DFT code", "structure_from": "r²SCAN", "spin_orbit_shift_from": {"formation energy": "r²SCAN+SOC in our DFT code", "cohesive energy": "r²SCAN+SOC in our DFT code"}, "values": {"formation energy": -0.485}, "vCPU_hours": 0.79, "longest_run": "Our DFT code, r²SCAN+SOC single point with density of states (16 atoms, 75 k-points, 600-point k-mesh for the density of states): 3.0 min on 16 vCPUs (AMD EPYC)"}], "hybrid functionals": [{"method": "HSE06", "program": "our DFT code", "values": {"formation energy": -0.787}, "volume_above_measured_percent": 1.3, "magnetic_order": "antiferromagnetic, undecided", "vCPU_hours": 19, "longest_run": "Our DFT code, HSE06 relaxation (16 atoms, 128 k-points, spin-polarised, 5 steps): 15 min on 32 vCPUs (AMD EPYC)", "notes_on_the_results": {"notes": ["Its formation energy is from fcc Rh (space group Fm-3m), bcc V (space group Im-3m, ferromagnetic in the lowest state that our search found in HSE06, unlike the real metal; the moments lower it by about 35 meV per atom) and grey Sn (space group Fd-3m)."]}}, {"method": "HSE06+D3", "program": "our DFT code", "values": {"formation energy": -0.842}, "volume_above_measured_percent": -3.1, "magnetic_order": "antiferromagnetic, undecided", "vCPU_hours": 29, "longest_run": "Our DFT code, HSE06+D3 relaxation (16 atoms, 128 k-points, spin-polarised, 6 steps): 24 min on 32 vCPUs (AMD EPYC)", "notes_on_the_results": {"notes": ["Its formation energy is from fcc Rh (space group Fm-3m), bcc V (space group Im-3m, ferromagnetic in the lowest state that our search found in HSE06+D3, unlike the real metal; the moments lower it by about 35 meV per atom) and grey Sn (space group Fd-3m)."]}}, {"method": "HSEsol", "program": "our DFT code", "values": {"formation energy": -0.77}, "volume_above_measured_percent": -1.3, "magnetic_order": "antiferromagnetic, undecided", "vCPU_hours": 35, "longest_run": "Our DFT code, HSEsol relaxation (16 atoms, 128 k-points, spin-polarised, 6 steps): 34 min on 32 vCPUs (Intel Xeon)", "notes_on_the_results": {"notes": ["Its formation energy is from fcc Rh (space group Fm-3m), bcc V (space group Im-3m, ferromagnetic in the lowest state that our search found in HSEsol, unlike the real metal) and grey Sn (space group Fd-3m)."]}}, {"method": "r²SCAN0", "program": "our DFT code", "values": {"formation energy": -0.93}, "volume_above_measured_percent": 0.2, "magnetic_order": "antiferromagnetic, undecided", "vCPU_hours": 29, "longest_run": "Our DFT code, r²SCAN0 relaxation (16 atoms, 128 k-points, spin-polarised, 5 steps): 23 min on 32 vCPUs (AMD EPYC)", "notes_on_the_results": {"notes": ["Its formation energy is from fcc Rh (space group Fm-3m), bcc V (space group Im-3m, ferromagnetic in the lowest state that our search found in r²SCAN0, unlike the real metal) and grey Sn (space group Fd-3m)."]}}, {"method": "HSE06, corrected for spin–orbit coupling", "program": "our DFT code", "structure_from": "HSE06", "spin_orbit_shift_from": {"formation energy": "r²SCAN+SOC in our DFT code"}, "values": {"formation energy": -0.783}, "vCPU_hours": 1.1, "longest_run": "Our DFT code, r²SCAN+SOC single point with density of states (16 atoms, 75 k-points, 600-point k-mesh for the density of states): 2.7 min on 16 vCPUs (AMD EPYC)", "notes_on_the_results": {"notes": ["Its formation energy is from fcc Rh (space group Fm-3m), bcc V (space group Im-3m, ferromagnetic in the lowest state that our search found in HSE06, unlike the real metal; the moments lower it by about 35 meV per atom) and grey Sn (space group Fd-3m)."]}}], "the RPA": [{"method": "RPA", "program": "VASP 6.6.1", "structure_from": "r²SCAN", "magnetic_order_of_its_ground_state": "antiferromagnetic", "qualified_as": {"formation energy": "from white Sn"}, "uncertainty_of_the_calculation": {"formation energy": 0.04}, "notes": ["In our two tests on magnetic alloys the RPA was no surer than r²SCAN.", "The RPA's orbitals, r²SCAN's and not PBEsol's, were chosen here partly because they matched measured energies and volumes slightly better, in tests that may have included this crystal."], "values": {"formation energy": -0.49}}]}, "without_a_value": [{"methods": ["PBE+U in our DFT code"], "why": "Our set-up doesn't run it: PBE+U's Hubbard U and elements' energies were fitted to oxides, and don't hold in an alloy."}, {"methods": ["revTPSS in VASP"], "why": "Our set-up doesn't run it."}, {"methods": ["r²SCAN-L in VASP"], "why": "Our set-up doesn't run it."}, {"methods": ["AFQMC on cohesion, on r²SCAN in our DFT code"], "why": "Our set-up doesn't run it: As it's set up here, AFQMC walks closed shells at one k-point, so it takes only an insulator without moments, and this crystal isn't one."}, {"methods": ["diffusion Monte Carlo on cohesion, on r²SCAN in our DFT code"], "why": "Our set-up doesn't run it: As it's set up here, diffusion Monte Carlo takes only an insulator without moments, and this crystal isn't one."}]}